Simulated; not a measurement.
{"formula": "AuOF", "space_group": "R-3", "property": "point defect", "of": {"defect": "interstitial H"}, "method": {"name": "HSE06 supercell at one k-point, with the atoms held where r²SCAN left them after a search in PBEsol, and corrected for its size", "program": "VASP 6.6.1, with our DFT code for the band gap and the permittivities, and pydefect 0.10.1 for the correction", "known_error": "Hydrogen's levels were 0.09 eV from measured ones on average in eight semiconductors, though in wide gaps it came out deep where a shallow state is also seen."}, "notes": ["Charges from +1 to −3 were calculated, in a supercell of 72 atoms whose images lie 11.3 Å apart. There, at one mean-value k-point, away from Γ, VASP relaxed 18 defect structures with PBEsol, and then, with r²SCAN, the best at each charge that the defect held. A relaxation stops, often at its first step in the second functional, once it is predicted to gain under 4 meV more in the first or 8 meV in the second, and that gain is counted. One that runs out of steps may have up to 50 meV left. The size correction (after Kumagai and Oba) uses a static permittivity of 4.9 to 5.1 by axis.", "Only its likeliest places were calculated, so a lower one may have been missed. Only the nearest neighbours are listed, so longer bonds may be left out.", "The remaining notes are on the crystal's structure and ground state.", "In our tests on compounds of Rh, Ir, Pd, Pt or Au with oxygen or a halogen, the gap in r²SCAN was typically 30 to 50% narrower than HSE06's, which may itself be too wide."], "caution": "Some of these results are doubtful; see the notes after them.", "structure": {"cell": {"a": 13.35, "c": 6.239}, "sites": [["Au", "18f", 0.0537, 0.4658, 0.1795], ["O", "18f", 0.0054, 0.5837, 0.1201], ["F", "18f", 0.0725, 0.2136, 0.7899]], "relaxed_in": "r²SCAN", "starting_structure": "a guess, made by putting other elements into another crystal's structure, and relaxing or resizing it with learned potentials"}, "values": {"host_band_gap_eV": 3.23, "stable_charges": [1, 0], "transition_levels": [{"charges": "+1/0", "above_valence_band_eV": 1.65, "below_conduction_band_eV": 1.58}]}, "ground_state": {"method": "r²SCAN", "program": "our DFT code", "energy_above_hull_meV_per_atom": 0, "magnetic_order": "none"}, "notes_on_the_results": {"notes": ["VASP then ran HSE06 on three of the defect's structures and on the perfect cell, with the atoms held. Those are the states that were stable in r²SCAN or might become so, and the hybrid hasn't tested any other charge. The valence-band top is the perfect cell's highest level, moved by r²SCAN's step from its k-point to the true top, and the gap of 3.2 eV is HSE06's by our DFT code. These values leave out spin–orbit coupling, which narrows the ground state's gap by 0.03 eV.", "As the Fermi level rises through the gap, the defect's charge goes from +1 to 0. (+1/0) lies 1.65 eV above the valence-band top and 1.58 eV below the conduction-band bottom. No negative state was found to be stable in the gap (though the crossing (0/−1) lies only 0.01 eV inside the conduction band).", "Counting from the valence-band top, the study from r²SCAN's energies, in the same gap, has (+1/0) at 1.75 eV.", "At a charge of +1, it has 1 O at 1.09 Å. At a charge of 0, with one unpaired electron and 84% of the atoms' spin on one Au and one O, it has 1 F at 0.95 Å, and one F atom has moved 1.1 Å towards it.", "At a charge of −1, HSE06 leaves a force of 0.9 eV/Å, net of any in the perfect cell, on an atom of a localised state that misses being stable by 0.01 eV, so that state might gain up to some tenths of an eV by relaxing.", "HSE06 often makes so wide a gap too narrow, by a few tenths of an eV or, in the widest, by over 2 eV, so levels may lie further from one edge or both than is given, and one just inside the true gap may be missed."]}, "run_times": {"this_property": ["Our DFT code, r²SCAN single point (18 atoms, 32 k-points): 9 s on 4 vCPUs (AMD EPYC).", "Our DFT code, HSE06 single point with band energies (18 atoms, 32 k-points, bands at 2 k-points): 71 s on 16 vCPUs (AMD EPYC).", "Our DFT code, r²SCAN single point with band energies (18 atoms, 80 k-points, bands at 4 k-points): 12 s on 4 vCPUs (AMD EPYC).", "Our DFT code, r²SCAN DFPT Γ-point phonons, permittivity and Born charges with their ground state (18 atoms, 54 k-points, further k-points of its own for the field's response): 44 s on 16 vCPUs (AMD EPYC).", "pydefect, finite-size charge corrections, 21 runs: 2 to 3 s each on 4 vCPUs, summing to 48 s.", "Its runs, timed or not, include those on the perfect crystal, and the semilocal search for the defect's structures."]}}